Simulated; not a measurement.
{"formula": "C9H8ClNO3", "space_group": "P-1", "property": "spin–orbit splittings at the band edges", "method": {"name": "r²SCAN with spin–orbit coupling", "program": "dft", "known_error": "In our tests on 11 semiconductors with no atom heavier than tellurium, r²SCAN's split-off energies were typically 5% under the measured ones (in Carrier and Wei, arXiv:cond-mat/0403409), while its gaps are usually too narrow, and its spin splittings have had only one test against measurement (Sakano et al., arXiv:1205.3005)."}, "notes": ["The bands, and so the gap, were made self-consistent with spin–orbit coupling, with no atom moved.", "The crystal has an inversion, which with time reversal keeps every level twofold, so no band's spins are split.", "Coordinates of k are in the reciprocal axes of the conventional cell.", "The remaining notes are on the crystal's structure and ground state.", "In a crystal of molecules, the gap in r²SCAN+rVV10 was typically 35 to 45% narrower than by G₀W₀ in our tests."], "structure": {"cell": {"a": 6.787, "b": 7.27, "c": 10.597, "alpha": 98.09, "beta": 92.6, "gamma": 118.2}, "sites": [["C", "2i", 0.008, 0.137, 0.3167], ["C", "2i", 0.069, 0.2459, 0.443], ["C", "2i", 0.1331, 0.0484, 0.2624], ["C", "2i", 0.2568, 0.2671, 0.5165], ["C", "2i", 0.299, 0.521, 0.0893], ["C", "2i", 0.3221, 0.3771, 0.6506], ["C", "2i", 0.3218, 0.07, 0.3351], ["C", "2i", 0.3842, 0.1789, 0.4608], ["C", "2i", 0.3931, 0.737, 0.0524], ["H", "2i", 0.0313, 0.6878, 0.5152], ["H", "2i", 0.083, 0.9616, 0.1643], ["H", "2i", 0.141, 0.8827, 0.7387], ["H", "2i", 0.1581, 0.4927, 0.144], ["H", "2i", 0.2388, 0.4014, 0.0014], ["H", "2i", 0.3068, 0.9187, 0.9793], ["H", "2i", 0.4211, 0.0013, 0.2938], ["H", "2i", 0.4685, 0.803, 0.4827], ["O", "2i", 0.236, 0.7748, 0.0068], ["O", "2i", 0.4039, 0.1387, 0.9355], ["O", "2i", 0.467, 0.4987, 0.158], ["N", "2i", 0.4875, 0.3863, 0.7187], ["Cl", "2i", 0.1668, 0.4935, 0.7146]], "relaxed_in": "r²SCAN+rVV10", "starting_structure": "a measured one from the Crystallography Open Database"}, "values": {"r²SCAN_gap_without_the_coupling_eV": 3.24, "r²SCAN_gap_with_the_coupling_eV": 3.24, "valence_top_at": "zone-boundary point k = (0.5, 0, −0.5)", "conduction_bottom_at": "near k = (0.33, −0.33, 0)", "valence_spin_splitting_meV": 0, "valence_spin_splitting_coefficient_α_eV_Å": 0, "conduction_spin_splitting_meV": 0, "conduction_spin_splitting_coefficient_α_eV_Å": 0}, "ground_state": {"method": "r²SCAN+rVV10", "program": "dft", "energy_above_hull_meV_per_atom": 342, "magnetic_order": "none"}, "notes_on_the_results": {"notes": ["Without the coupling, neither edge is a threefold level that lies clear of the other bands, so no split-off energy is given."]}, "run_times": {"this_property": ["r²SCAN single point, 2 runs (44 atoms): 6 s (24 k-points) and 17 s (90 k-points) on 16 vCPUs (Intel Xeon).", "r²SCAN single point with band energies, 2 runs (44 atoms, 24 k-points): 13 s (bands at 60 k-points) and 18 s (bands at 108 k-points) on 16 vCPUs (Intel Xeon).", "r²SCAN+SOC single point with band energies (44 atoms, 24 k-points, with a search for the band edges over many further k-points): 33 s on 16 vCPUs (Intel Xeon).", "Together these used 23 vCPU-minutes."]}}